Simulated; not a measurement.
{"formula": "SrRhZn11", "space_group": "C2/m", "property": "electric field gradients and quadrupole couplings", "method": {"name": "r²SCAN", "program": "dft", "known_error": "In our tests on 74 crystals, 83 quadrupole couplings of various elements lay typically 10% from the measured ones, and within 25% four times in five, though small ones can be far off."}, "notes": ["The gradients are for atoms at rest. Vzz is the tensor's principal value of largest size. A coupling is the size of eQVzz/h, for the isotope's tabulated quadrupole moment Q (Stone, IAEA, INDC(NDS)-0833, 2021). A site's number counts its element's sites in the structure's order."], "caution": "Some of these results are doubtful; see the notes after them.", "structure": {"cell": {"a": 5.07, "b": 12.819, "c": 6.864, "beta": 112.39}, "sites": [["Sr", "2a", 0, 0, 0], ["Rh", "2d", 0, 0.5, 0.5], ["Zn", "2c", 0, 0, 0.5], ["Zn", "4e", 0.25, 0.25, 0], ["Zn", "8j", 0.1127, 0.3837, 0.2315], ["Zn", "8j", 0.1996, 0.1758, 0.36]], "relaxed_in": "r²SCAN", "starting_structure": "a calculated one from the Alexandria database"}, "values": {"sites": {"Sr": {"Vzz_1e21_V_per_m2": -4.81, "asymmetry": 0.74, "isotope": "87Sr", "quadrupole_coupling_size_MHz": 35.5, "highest_NQR_line_MHz": 5.65}, "Rh": {"Vzz_1e21_V_per_m2": null}, "Zn1": {"Vzz_1e21_V_per_m2": -7.68, "asymmetry": 0.26, "Vzz_axis": "along a (towards a neighbouring Rh)", "isotope": "67Zn", "quadrupole_coupling_size_MHz": 22.7, "highest_NQR_line_MHz": 6.71}, "Zn2": {"Vzz_1e21_V_per_m2": 0.74, "asymmetry": 0.49, "Vzz_axis": "at 84° to its shortest bond (to Zn)", "isotope": "67Zn", "quadrupole_coupling_size_MHz": 2.19, "highest_NQR_line_MHz": 0.629}, "Zn3": {"Vzz_1e21_V_per_m2": -4.49, "asymmetry": 0.42, "Vzz_axis": "towards a neighbouring Rh", "isotope": "67Zn", "quadrupole_coupling_size_MHz": 13.2, "highest_NQR_line_MHz": 3.85}, "Zn4": {"Vzz_1e21_V_per_m2": 3.66, "asymmetry": 0.97, "Vzz_axis": "at 78° to its shortest bond (to Zn)", "isotope": "67Zn", "quadrupole_coupling_size_MHz": 10.8, "highest_NQR_line_MHz": 2.87}}}, "ground_state": {"method": "r²SCAN", "program": "dft", "energy_above_hull_meV_per_atom": 62, "magnetic_order": "none"}, "notes_on_the_results": {"notes": ["In 10²¹ V/m², Vzz comes out as −0.71 (asymmetry 0.51) at Rh. That isn't given as a value, since it changes much with the k-points.", "At Zn2, a coarser mesh of k-points changes the gradient by 11%.", "At Sr, a coarser mesh of k-points may change the gradient by up to a quarter, or by 0.04 × 10²¹ V/m² where it is small.", "Where the asymmetry is near 1, Vzz's sign and axis say little."]}, "run_times": {"this_property": ["r²SCAN single point with electric field gradients, 2 runs (13 atoms): 17 s (900 k-points) and 35 s (450 k-points) on 16 vCPUs."]}}